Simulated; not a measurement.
{"property": "adsorption energy beyond DFT", "adsorbate": "N", "adsorbate_name": "nitrogen atom", "adsorbate_formula": "N", "surface": "bare Ru(0001)", "series": ["Adsorption of single atoms on bare Ru(0001), changing the element", "Adsorption of NHx on bare Ru(0001), changing the number of H", "Adsorption of N on the close-packed faces of bare metals, changing the metal", "Adsorption of N on the metals, nitrides and oxides that meet in selective deposition, changing the surface", "Adsorption of N on Ru(0001), changing how the surface is ended"], "definition": "The energy of the slab with one adsorbate, less those of the relaxed clean slab and the free adsorbate, so that a negative one means binding. It has no zero-point, thermal or spin–orbit term.", "slab": "The slab was cut from the bulk crystal, with 4 atomic layers. The lowest 2 are held at the bulk's places. Its cell has 64 Ru, and one adsorbate on one side, which is 0.99 per nm².", "structures": "A value beyond DFT is from single points on r²SCAN+rVV10's lattice and structures, and not at its own minimum. The structure with the adsorbate is the lowest found in which it stays whole, from poses that learned potentials proposed. It is bonded to 3 Ru of the surface, in a hollow with an atom of the next layer beneath it.", "methods": {"RPA": "Exact exchange and the RPA's correlation on PBEsol's orbitals, with PAW, cutoffs of 570 eV for the orbitals and 200 eV for the response, and the DFT code's own corrections for that cutoff and for the mesh. It takes the whole slab, without spin, in a cell 20 Å high, with a shifted 2×2 mesh, and the free adsorbate in a box, spin-polarised, with 3 unpaired electrons. The slab has Fermi–Dirac smearing of 0.1 eV.", "the functionals": "Plane-wave PAW DFT, with a dipole correction and Gaussian smearing of 0.2 eV, extrapolated to none. r²SCAN+rVV10 relaxed the slabs at a cutoff of 570 eV with a shifted 2×2 mesh, and their energies are single points with a shifted 3×3 mesh. rev-vdW-DF2, vdW-DF2 and RPBE each relaxed the lowest structure and its references again, with no search of its own (so a looser form may be lower in it) and with the slab scaled to its own lattice, at 510 eV (570 for vdW-DF2). The free adsorbate is in a box, at Γ with 0.01 eV of smearing. The DFT code's cutoffs are the middle of a smooth edge, and its single points have its search for lower electronic states. The slab's runs have no spin, and that with the adsorbate was tested for a magnetic state."}, "known_errors": {"beyond DFT": "Against 14 measured energies of H, O, I, CH₃, CO and NO on late transition metals, RPA erred by 0.12 eV (6%) on average, which met our marks; r²SCAN+rVV10 erred by 0.54 eV (27%) in the same cases. In tests of convergence alone, a finer mesh or a higher response cutoff moved the RPA by 0.01 eV (1%) on average.", "the functionals": "Against 21 measured energies of atoms, CH₃, CO and NO on late transition metals, most at a higher coverage than ours, r²SCAN+rVV10 failed our check. It missed them by 0.55 eV on average (23% of their mean), always binding too strongly, and changes between like cases by 0.14 eV (38%). The other methods' errors in the energies were 20% in rev-vdW-DF2, 8% in vdW-DF2 and 8% in RPBE. For CO and NO alone r²SCAN+rVV10's error was 51%, and it put CO on another site on 4 of 5 metals where it is measured on top. Against the RPA on its own structures, on Cu, Ru, Mo and TiN, r²SCAN+rVV10 bound molecules more strongly by 0.42 eV on average (44%, in 38 cases), and atoms and radicals by 0.45 eV (12%, in 17). rev-vdW-DF2 did so by 21% and 13%. In 70 random cases, two searches that were at least as thorough as this one differed by over 0.05 eV in five (by up to 1.2 eV, or about 50%), and in a sixth only one of them found a minimum with the molecule whole. So a lower structure is missed in a few per cent or more. In 25 cases, 1.3 to 2 times the area moved the energy by 0.02 eV on average (1%), and 0.19 at most. On ten metallic faces two more held layers moved CO's and O's energies by 0.06 eV on average (2%), and by 0.13 at most."}, "adsorption_energy_eV": {"RPA": -5.63, "r²SCAN+rVV10": -6.12, "rev-vdW-DF2": -6.38, "vdW-DF2": -5.89, "RPBE": -5.89}, "agreement": "All the methods agree on the sign.", "structure": {"about": "In Å, from the slab's nearest atom, with z along the outward normal.", "cell_ang": [[10.788, 0.0, 0.0], [-5.394, 9.343, 0.0], [0.0, 0.0, 23.0]], "adsorbate": ["N -1.42 0.82 0.97"], "nearest_atoms_of_the_slab": ["Ru 0.00 0.00 0.00", "Ru -1.42 2.47 0.00", "Ru -2.85 0.00 0.00", "Ru -1.42 0.82 -2.16", "Ru -4.18 2.41 -0.08", "Ru 1.33 2.41 -0.08", "Ru -1.43 -2.36 -0.08", "Ru -2.76 3.15 -2.11", "Ru -4.11 0.81 -2.11", "Ru 1.27 0.82 -2.10"]}, "run_times": ["the RPA on PBEsol's orbitals, in the DFT code, 2 runs (64 to 65 atoms): 117 to 125 s each on one H200.", "the RPA on PBEsol's orbitals, for the free adsorbate, in the DFT code (1 atoms): 12 s on one H200."]}